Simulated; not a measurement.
{"material": "amorphous Zr₅₃Y₃₃Hf₁₄ oxynitride with 24% N", "family": "amorphous high-κ oxides", "design": {"base": "Zr", "second": "Y", "second_percent": 33, "third": "Hf", "third_percent": 14, "fourth": null, "fourth_percent": 0, "nitrogen": 24}, "nominal_atomic_percent": {"Hf": 5.31, "N": 14.9, "O": 47.19, "Y": 12.51, "Zr": 20.09}, "method": "One cell of this glass, which learned potentials quenched from the melt and DFT then relaxed. One cell's values scatter about the glass's. Springs kept the hot anions from pairing. So fast a quench leaves more disorder than a real glass has, and the composition may really crystallise or unmix. VASP then calculated the cells in r²SCAN+rVV10 at one k-point, without spin. A cell counts as relaxed if no force is over 0.15 eV/Å. A learned potential proposes how the ions follow a strain or a field, and directions in which it slides are pinned. That can leave one cell's modulus a fifth too high. The moduli are Voigt's averages, an upper bound. Neighbours are counted within 1.32 times the cation's usual distance to its three nearest anions, and their means are over the cations. The mean bond length averages each kind of bond's median. The formation energy is from the elements' crystals and molecules, whose runs had their own cutoff and k-meshes, with no correction. The electrons' responses are plain r²SCAN's. The spectrum is of independent electrons on a finer mesh, with the empty bands raised by HSE06's shift. Tauc's line is fitted where α is 30,000 to 200,000 per cm, and no gap is given where it ends well below the cells' lowest transitions. The index is at 633 nm, from ε∞ in a finite field, with that spectrum's dispersion.", "check_against_measurements": {"summary": "Against measurements on dense films and bulk glasses of oxides and oxynitrides, this method's mean error, and its root-mean-square error in a change, were: density 1% low and 5% (45 cases); Young's modulus 18% low and 21% (29 cases); index 1% high and 3% (34 cases); dielectric constant κ 3% low and 37% (76 cases); Tauc gap 13% low and 23% (31 cases, and 1 with no value). Over amorphous materials of all sorts, they were 1% high and 2% for 50 bond lengths, and 1% high and 13% for 53 coordination numbers. No formation energy or thermal conductivity was compared.", "properties": {"density": {"bar": "met", "least_change_taken_as_resolved": "12%"}, "Young's modulus": {"bar": "missed, with an error in a change of 21% (23% among films), against a bar of 11% and 64% for predicting no change", "least_change_taken_as_resolved": "26%"}, "refractive index": {"bar": "missed, with an error in a change of 4.1% among films, against a bar of 3.5% and 19% for predicting no change", "least_change_taken_as_resolved": "7%"}, "dielectric constant κ": {"bar": "missed, with an error in a change of 37% (45% among films), against a bar of 15% and 90% for predicting no change", "least_change_taken_as_resolved": "57%"}, "Tauc gap": {"bar": "missed, with an error in a change of 23%, against a bar of 9% and 39% for predicting no change", "least_change_taken_as_resolved": "26%"}, "mean bond length": {"bar": "missed, with an error in a change of 2.7% among films, against a bar of 2% and 22% for predicting no change", "least_change_taken_as_resolved": "4%"}, "mean coordination number": {"bar": "missed, with an error in a change of 13% (15% among films), against a bar of 10% and 69% for predicting no change", "least_change_taken_as_resolved": "17%"}}}, "known_limit": "In the comparison with measurements, five of nine films with much La or Zr had a calculated κ of 1.6 to 1.8 times the measured one, though two of LaLuO₃ had a third too little. So a rise in κ that comes from adding either may not be real.", "atoms_in_the_cell": {"Hf": 6, "N": 15, "O": 49, "Y": 13, "Zr": 20}, "density_g_per_cm3": 6.047, "youngs_modulus_gpa": 138.145, "mean_coordination": 6.128, "mean_bond_length_angstrom": 2.198, "formation_energy_ev_per_atom": -3.224, "bulk_modulus_gpa": 117.367, "shear_modulus_gpa": 52.977, "failures": [], "structure_from_the_learned_potential": {"cubic_cell_side_angstrom": 11.162, "positions_angstrom": {"Hf": [[7.217, 7.563, 8.86], [5.283, 6.525, 6.481], [8.216, 7.818, 0.842], [6.826, 9.402, 5.989], [5.195, 8.589, 3.143], [10.379, 2.359, 7.884]], "N": [[8.044, 0.326, 1.432], [5.721, 8.299, 7.411], [7.559, 2.837, 6.523], [2.672, 3.057, 0.315], [7.272, 0.642, 9.709], [2.8, 8.771, 9.549], [0.067, 9.628, 6.833], [8.935, 3.352, 8.986], [6.201, 10.245, 4.179], [6.719, 9.011, 1.746], [6.457, 5.747, 8.029], [10.135, 3.914, 6.529], [9.465, 8.918, 2.169], [5.145, 0.735, 1.304], [8.258, 3.527, 3.517]], "O": [[9.102, 6.619, 8.229], [6.739, 5.102, 5.579], [3.96, 8.966, 1.447], [0.625, 5.855, 9.162], [2.918, 3.925, 2.935], [0.049, 1.562, 5.705], [10.444, 2.026, 1.29], [10.966, 9.577, 9.884], [9.049, 6.351, 5.618], [0.941, 8.905, 1.357], [2.465, 6.506, 0.231], [0.905, 10.343, 4.214], [10.993, 3.439, 3.841], [10.253, 0.954, 10.087], [7.203, 6.311, 1.862], [9.836, 5.835, 2.954], [1.75, 4.61, 5.658], [0.554, 6.964, 6.716], [8.252, 8.94, 7.596], [8.177, 9.01, 10.38], [5.073, 2.826, 7.785], [3.446, 9.446, 4.045], [3.0, 7.161, 5.522], [5.561, 8.99, 10.015], [7.738, 6.379, 10.509], [5.669, 3.529, 1.845], [2.688, 3.978, 8.511], [1.359, 0.393, 0.631], [2.878, 1.172, 3.211], [5.61, 10.869, 6.853], [8.9, 0.707, 4.205], [3.08, 1.748, 6.104], [10.249, 6.955, 0.446], [1.085, 1.784, 8.749], [1.417, 6.034, 2.923], [3.508, 0.359, 8.901], [5.349, 2.01, 4.362], [8.542, 4.108, 0.625], [3.727, 6.321, 7.936], [4.334, 4.813, 5.551], [4.516, 6.65, 3.064], [5.056, 6.014, 10.902], [6.285, 7.655, 4.867], [9.358, 0.781, 7.238], [6.339, 3.503, 10.152], [8.841, 9.366, 5.166], [0.208, 4.267, 0.525], [0.026, 7.821, 4.475], [2.902, 9.852, 6.823]], "Y": [[10.526, 10.52, 0.732], [1.721, 2.553, 4.551], [7.722, 5.925, 3.881], [4.713, 4.745, 9.148], [11.038, 5.478, 4.927], [1.424, 10.422, 8.611], [9.747, 5.319, 10.103], [4.295, 0.105, 5.053], [8.612, 2.0, 11.059], [6.848, 1.82, 2.8], [0.872, 7.695, 10.375], [2.423, 10.354, 2.252], [9.051, 10.518, 8.938]], "Zr": [[9.86, 3.875, 2.227], [1.901, 5.633, 7.542], [8.307, 4.914, 7.078], [9.22, 2.573, 5.091], [3.08, 2.075, 8.019], [0.848, 2.134, 11.037], [3.173, 5.694, 4.108], [4.032, 7.883, 10.957], [2.004, 4.852, 1.194], [1.729, 8.782, 5.494], [9.899, 7.974, 6.601], [10.473, 10.871, 5.361], [3.935, 2.303, 1.781], [6.416, 10.664, 0.296], [5.685, 3.299, 5.807], [4.462, 9.696, 8.298], [7.01, 2.302, 8.553], [10.993, 7.587, 2.449], [6.561, 4.874, 0.588], [8.04, 10.113, 3.068]]}}, "structure_relaxed_by_dft": {"cubic_cell_side_angstrom": 11.148, "positions_angstrom": {"Hf": [[7.195, 7.585, 8.858], [5.276, 6.534, 6.472], [8.224, 7.776, 0.831], [6.82, 9.428, 5.993], [5.199, 8.58, 3.152], [10.387, 2.337, 7.847]], "N": [[8.059, 0.308, 1.412], [5.721, 8.315, 7.389], [7.493, 2.837, 6.469], [2.713, 3.05, 0.307], [7.269, 0.609, 9.693], [2.79, 8.779, 9.549], [0.067, 9.617, 6.852], [8.906, 3.348, 8.929], [6.177, 10.261, 4.165], [6.731, 8.975, 1.755], [6.445, 5.774, 8.02], [10.074, 3.916, 6.489], [9.462, 8.894, 2.175], [5.164, 0.707, 1.309], [8.239, 3.518, 3.491]], "O": [[9.083, 6.621, 8.225], [6.686, 5.087, 5.563], [3.984, 8.956, 1.44], [0.643, 5.85, 9.146], [2.931, 3.907, 2.949], [0.068, 1.575, 5.8], [10.43, 1.996, 1.262], [10.952, 9.588, 9.903], [9.007, 6.348, 5.607], [0.94, 8.9, 1.362], [2.45, 6.533, 0.252], [0.897, 10.37, 4.231], [10.985, 3.403, 3.824], [10.245, 0.99, 10.021], [7.204, 6.293, 1.852], [9.82, 5.823, 2.957], [1.732, 4.588, 5.645], [0.515, 6.93, 6.706], [8.235, 8.946, 7.593], [8.174, 8.996, 10.374], [5.075, 2.825, 7.805], [3.423, 9.411, 4.039], [2.955, 7.137, 5.549], [5.573, 8.924, 9.984], [7.713, 6.36, 10.484], [5.697, 3.491, 1.827], [2.704, 3.998, 8.482], [1.372, 0.387, 0.585], [2.872, 1.144, 3.213], [5.605, 10.888, 6.851], [8.915, 0.706, 4.18], [3.11, 1.775, 6.107], [10.237, 6.929, 0.445], [1.101, 1.812, 8.743], [1.413, 6.009, 2.921], [3.513, 0.369, 8.921], [5.283, 2.018, 4.313], [8.565, 4.114, 0.597], [3.745, 6.348, 7.949], [4.287, 4.819, 5.601], [4.533, 6.625, 3.106], [5.032, 5.973, 10.916], [6.293, 7.675, 4.852], [9.287, 0.799, 7.221], [6.36, 3.482, 10.123], [8.828, 9.375, 5.168], [0.239, 4.247, 0.529], [0.031, 7.822, 4.469], [2.9, 9.856, 6.823]], "Y": [[10.508, 10.545, 0.753], [1.715, 2.533, 4.558], [7.677, 5.924, 3.876], [4.718, 4.741, 9.137], [11.01, 5.46, 4.933], [1.441, 10.429, 8.645], [9.744, 5.318, 10.057], [4.259, 0.1, 5.043], [8.585, 2.012, 11.028], [6.83, 1.759, 2.821], [0.862, 7.694, 10.365], [2.436, 10.336, 2.214], [9.051, 10.501, 8.93]], "Zr": [[9.867, 3.869, 2.216], [1.928, 5.654, 7.506], [8.261, 4.915, 7.061], [9.163, 2.569, 5.078], [3.1, 2.089, 8.028], [0.857, 2.142, 11.001], [3.153, 5.68, 4.12], [4.027, 7.852, 10.946], [2.034, 4.84, 1.193], [1.713, 8.795, 5.491], [9.869, 7.954, 6.594], [10.459, 10.878, 5.391], [3.957, 2.287, 1.795], [6.427, 10.623, 0.285], [5.602, 3.277, 5.798], [4.457, 9.698, 8.288], [7.018, 2.265, 8.513], [10.995, 7.568, 2.454], [6.569, 4.852, 0.575], [8.042, 10.084, 3.061]]}}, "run_times": ["melt and quench on the learned potential PET-MAD-S 1.6 (with VASP's single points, to correct its pressure), 6 runs (98 to 103 atoms): 4,940 to 7,031 s each on 4 vCPUs (Intel Xeon).", "r²SCAN+rVV10 relaxation in VASP, 6 runs (98 to 103 atoms): 273 to 927 s each on 16 vCPUs (AMD EPYC, Intel Xeon).", "r²SCAN response to a field in VASP, 4 runs (98 to 103 atoms): 1,644 to 2,558 s each on 16 vCPUs (AMD EPYC, Intel Xeon).", "r²SCAN+rVV10 force constants in VASP, 4 runs (98 to 103 atoms): 265 to 710 s each on 16 vCPUs (AMD EPYC, Intel Xeon).", "r²SCAN+rVV10 elastic constants in VASP, with no result: 838 s on 16 vCPUs (Intel Xeon).", "HSE06 levels in VASP, 4 runs (98 to 103 atoms): 182 to 406 s each on 16 vCPUs (AMD EPYC, Intel Xeon).", "r²SCAN optical spectrum in VASP, 4 runs (98 to 103 atoms): 357 to 564 s each on 16 vCPUs (AMD EPYC).", "r²SCAN+rVV10 elastic constants in VASP, 5 runs (98 to 103 atoms): 934 to 1,344 s each on 16 vCPUs (AMD EPYC, Intel Xeon)."]}